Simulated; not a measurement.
{"formula": "SrCoAsO6", "space_group": "P312", "property": "magnetic ordering temperature, exchange couplings and magnons", "method": {"name": "r²SCAN+U (U = 2.3 eV on Co) fit to collinear orders' energies, with a classical Monte Carlo", "program": "The DFT code and UppASD 6.0.2", "known_error": "On oxides and fluorides with a U it was mostly too low, and came within a quarter of the measured ordering temperature for 7 of 9 in our first test but only 1 of 11 in a second, where it gave 0.1 to 2 times the measured one, and it was far too high for a ferromagnetic iodide."}, "notes": ["These values belong to the calculated collinear order, which may well not be the real one, and another order would have others.", "The couplings are from the energies of collinear orders, with the relaxed crystal held. 16 runs were made, in cells of up to 36 atoms. The k-meshes have 20 to 48 points.", "The model leaves out anisotropy, which can hold a collinear order against a small gain.", "The Curie–Weiss temperature is much rougher than an ordering temperature, and can have the wrong sign where couplings compete.", "A coupling's neighbours are the number of such pairs that an atom of its first site has, on average.", "With the same couplings, quantum spins S would have mean-field and Curie–Weiss temperatures (S + 1)/S times as large as these classical ones.", "With a U the couplings and magnons may still be too strong. Classical spins order too low, which can hide that in the temperature.", "The remaining notes are on the crystal's structure and ground state.", "In our tests on oxides, the gap in r²SCAN with a U missed measured ones by 0.5 eV on average, and was about as often too wide as too narrow.", "r²SCAN+U can choose the wrong magnetic order, or give one to a crystal that really has none."], "caution": "Some of these results are doubtful; see the notes after them.", "structure": {"cell": {"a": 4.875, "c": 5.413}, "sites": [["Sr", "1a", 0, 0, 0], ["Co", "1d", "1/3", "2/3", 0.5], ["As", "1f", "2/3", "1/3", 0.5], ["O", "6l", 0.3896, 0.0032, 0.3073]], "relaxed_in": "r²SCAN+U (U = 2.3 eV on Co)", "starting_structure": "a calculated one from the Alexandria database"}, "values": {"neel_temperature_K": null, "mean_field_temperature_K": null, "curie_weiss_temperature_K": -6.6, "model_keeps_the_order": false, "magnon_bandwidth_meV": null, "mean_spins_with_what_they_induce_μB": {"Co": 2.0}, "chief_couplings": [{"pair": "Co–Co", "distance_Å": 4.87, "neighbours": 6, "spins": "67% opposed", "J_meV": -0.1}, {"pair": "Co–Co", "distance_Å": 5.41, "neighbours": 2, "spins": "parallel", "J_meV": 0.04}, {"pair": "Co–Co", "distance_Å": 7.28, "neighbours": 6, "spins": "67% opposed", "J_meV": -0.19}]}, "ground_state": {"method": "r²SCAN+U", "program": "dft", "energy_above_hull_meV_per_atom": 136, "magnetic_order": "antiferromagnetic"}, "notes_on_the_results": {"notes": ["They are fitted to E = −Σ J e·e over pairs of unit vectors, so a positive J favours parallel spins. There are 5 couplings, out to 8.4 Å, which take in those of longer bonds. Of the couplings, 2 are too small to tell from none, and taken as none. The fit misses the energies by 0.02 meV per spin, where those energies span 1.4 meV per spin. So large a misfit could hide weak couplings that matter, so the results are rough. One of the orders lies 0.13 meV per spin below the calculated order.", "All of one atom's couplings add up to: Co +0.67 meV. In such a sum each counts as positive where it favours this order. In the model, parallel spins lie 1.2 meV per spin above this order, with the structure held.", "Cooled in UppASD, the model ends in a spiral or canted state, 0.42 meV per spin below this order. That gain is 55.7% of the cooled state's energy. In that state the Co–Co pairs at 4.87 Å that are parallel in this order have a mean cosine of −0.50, and the Co–Co pairs at 7.28 Å that are parallel in this order have a mean cosine of −1.00.", "In a classical Monte Carlo (UppASD) the cooled state orders at 4.4 K, against 5.8 K in mean field. Since that state isn't the collinear order that was calculated, neither of its temperatures is given as a value."]}, "run_times": {"this_property": ["r²SCAN+U single point, 6 runs (18 atoms, spin-polarised): from 18 s (48 k-points) to 37 s (45 k-points) on 4 vCPUs (AMD EPYC), summing to 2.8 min.", "r²SCAN+U single point, 10 runs (36 atoms, spin-polarised): from 14 s to 26 s (both of those: 30 k-points) on 16 vCPUs (AMD EPYC), summing to 3.4 min.", "UppASD, classical Heisenberg Monte Carlo temperature scan with the model's ground state (2 spins and 14 couplings per cell, supercells of some thousands of spins): 44 s on 16 vCPUs (AMD EPYC).", "Together these used 78 vCPU-minutes."]}}